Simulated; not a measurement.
{"formula": "Bi6SnO12", "space_group": "R-3", "property": "magnetic moments under pressure", "method": {"name": "r²SCAN, from cells of slightly less and more volume with the shape and atoms relaxed, at 0 K", "program": "dft", "known_error": "In our tests of r²SCAN on three strongly magnetic metals, the net moment's fall with pressure was within 12% of the measured one in two of them, but three times too small in YFe₂, and in 29 crystals whose d ln m/d ln V was 1 or more, another meta-GGA found no magnetic order in half, and typically differed by a factor of two in the rest."}, "notes": ["The values leave out spin–orbit coupling.", "The remaining notes are on the crystal's structure and ground state.", "Without a U, r²SCAN can turn an insulating oxide or halide with moments into a metal.", "r²SCAN can give a metal moments that are too large, or that the real one lacks, and can choose the wrong order."], "caution": "Some of these results are doubtful; see the notes after them.", "values": {"log_moment_slope_with_log_volume": null, "hydrostatic_bulk_modulus_GPa": 99.2}, "structure": {"cell": {"a": 10.21, "c": 9.534}, "sites": [["Bi", "18f", 0.0478, 0.2482, 0.6634], ["Sn", "3a", 0, 0, 0], ["O", "18f", 0.0387, 0.2078, 0.385], ["O", "18f", 0.0458, 0.1911, 0.8851]], "relaxed_in": "r²SCAN", "starting_structure": "a calculated one from the Alexandria database"}, "ground_state": {"method": "r²SCAN", "program": "dft", "energy_above_hull_meV_per_atom": 96, "magnetic_order": "ferromagnetic", "kind_of_order_is_decided_in_this_method": false}, "notes_on_the_results": {"notes": ["With 2% less and more volume (steps of 0.02 in ln V), and the shape and atoms relaxed, in the same magnetic order, the pressure changes by +2.18 and −1.79 GPa, which is a bulk modulus of 99.2 GPa. Each 1% of volume changes a by 0.29% and c by 0.42%.", "The integral of the spin density's size, which is 0.11 μB per atom, changes by −6.58% when squeezed and by +3.74% when stretched. Those make no single slope, as where the spin state changes. The squeezed side alone gives a d ln m/d ln V of 3.29 and the stretched side 1.87, and neither counts as a result.", "Its elastic constants didn't settle whether the structure is mechanically stable, and these results are for it with its symmetry kept.", "The remaining notes are on the crystal's structure and ground state.", "The magnetic order is undecided, since the lowest states are too close to rank with confidence.", "The ground state's Fermi level lies about 0.4 eV below a gap of about 2.8 eV, with 2 holes between them for every 19 atoms.", "By the formula's charges, its Bi has a partly filled s shell, so in the real crystal those ions may split into two valences, and have no moments. In our tests the lowest forms of BaBiO₃, SrBiO₃ and BiO₂ had two Bi sites and no moments."]}, "run_times": {"this_property": ["r²SCAN relaxation in a fixed cell, 5 runs (19 atoms, 325 k-points, spin-polarised): from 40 s (3 steps) to 85 s (6 steps) on 16 vCPUs (AMD EPYC), summing to 5.5 min."]}}